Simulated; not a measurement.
{"material": "amorphous Sb₅₁S₄₉", "family": "infrared chalcogenide glasses", "design": {"base": "Sb", "second": "S", "second_percent": 49, "third": null, "third_percent": 0, "fourth": null, "fourth_percent": 0}, "nominal_atomic_percent": {"S": 49.0, "Sb": 51.0}, "method": "A learned potential (a NEP) cooled 6 melts of about 100 atoms (starting temperature 1200 K) at 0.7 K/ps, under 0.3 GPa, and another, PET-MAD, annealed them. r²SCAN+rVV10 then relaxed each glass's atoms and volume at 0 K. The melts were cooled under a load, which was chosen to bring six trial glasses near their measured densities. So fast a quench leaves more disorder than a real glass has, and the composition may really crystallise or unmix. VASP then calculated the cells in r²SCAN+rVV10 at one k-point, without spin. A cell counts as relaxed if no force is over 0.15 eV/Å. A learned potential proposes how the ions follow a strain or a field, and directions in which it slides are pinned. That can leave one cell's modulus a fifth too high. The moduli are Voigt's averages, an upper bound. Neighbours are counted within 0.4 Å of the sum of their covalent radii but not across four-membered rings, and their means are over the atoms. The mean bond length averages each kind of bond's median. The formation energy is from the elements' crystals and molecules, whose runs had their own cutoff and k-meshes, with no correction. The electrons' responses are plain r²SCAN's. The spectrum is of independent electrons on a finer mesh, with the empty bands raised by HSE06's shift. Tauc's line is fitted where α is 100,000 to 400,000 per cm. The index is at 1550 nm, from that spectrum alone. The index leaves out the defects' absorption, below the Tauc gap or under 0.25 eV in r²SCAN. A nearly gapless cell's index can be a fifth from the others'.", "check_against_measurements": {"summary": "Against measurements on chalcogenide films and glasses, this method's mean error, and its root-mean-square error in a change, were: density 3% low and 4% (32 cases, and 1 with no value); Young's modulus 14% low and 20% (32 cases); index 7% high and 11% (18 cases); dielectric constant κ 4% high and 24% (8 cases, and 2 with no value); Tauc gap 22% low and 29% (27 cases). Over amorphous materials of all sorts, they were 1% high and 2% for 50 bond lengths, and 1% high and 13% for 53 coordination numbers. Between like materials the Tauc gap did no better than predicting no change. There were too few cases to judge dielectric constant κ. No formation energy or thermal conductivity was compared.", "properties": {"density": {"bar": "met", "least_change_taken_as_resolved": "10%"}, "Young's modulus": {"bar": "missed, with an error in a change of 20%, against a bar of 13% and 44% for predicting no change", "least_change_taken_as_resolved": "22%"}, "refractive index": {"bar": "missed, with an error in a change of 11%, against a bar of 3.5% and 22% for predicting no change", "least_change_taken_as_resolved": "13%"}, "mean bond length": {"bar": "missed, with an error in a change of 2.7% among films, against a bar of 2% and 22% for predicting no change", "least_change_taken_as_resolved": "4%"}, "mean coordination number": {"bar": "missed, with an error in a change of 13% (15% among films), against a bar of 10% and 69% for predicting no change", "least_change_taken_as_resolved": "17%"}}, "failed": {"Tauc gap, between like materials": "an error in a change of 29%, against a bar of 9% and 24% for predicting no change"}}, "remarks": ["Tauc's line is fitted to the cells' mean r²SCAN spectrum of independent electrons, raised by that much, where α is 100,000 to 400,000 cm⁻¹."], "density_g_per_cm3": {"mean": 4.539, "standard_error": 0.026, "cells": 6}, "youngs_modulus_gpa": {"mean": 21.954, "standard_error": 0.953, "cells": 6}, "refractive_index": {"mean": 3.398, "standard_error": 0.07, "cells": 4}, "static_dielectric_constant": {"mean": 26.204, "standard_error": 2.215, "cells": 2}, "tauc_gap_ev": {"mean": 1.053, "standard_error": 0.098, "cells": 4}, "mean_coordination": {"mean": 2.583, "standard_error": 0.016, "cells": 6}, "mean_bond_length_angstrom": {"mean": 2.591, "standard_error": 0.003, "cells": 6}, "formation_energy_ev_per_atom": {"mean": -0.132, "standard_error": 0.004, "cells": 6}, "reuss_lower_bound_on_youngs_modulus_gpa": 19.582, "neighbours": {"S": {"Sb": {"number": 2.065, "median_distance_angstrom": 2.5}}, "Sb": {"S": {"number": 1.984, "median_distance_angstrom": 2.5}, "Sb": {"number": 1.098, "median_distance_angstrom": 2.922}}}, "spectrum": {"note": "Near and below the gap it includes the defect states that so fast a quench leaves.", "photon_energy_ev": [0.1, 0.6, 1.1, 1.6, 2.1, 2.6, 3.1, 3.6, 4.1], "epsilon_2": [0.0, 0.001, 1.151, 3.294, 6.592, 9.221, 11.75, 13.189, 12.913]}, "notes_on_the_results": {"remarks": ["Cell 3 gave no response to a field. The electrons didn't reach self-consistency.", "Cell 4 gave no response to a field. The electrons didn't reach self-consistency.", "HSE06's highest filled and lowest empty levels at Γ, which may be a defect's, lie 0.88, 1.54, 1.23, 0.96 eV apart in the cells. It puts the six levels on each side of the gap 0.36 eV further apart, on average, than r²SCAN does.", "The cells' own indices are 3.560, 3.217, 3.402, 3.406, and those cells' mean density is 4.538 g/cm³."]}, "run_times": ["melt and quench on a learned NEP in LAMMPS, and an anneal on PET-MAD-S 1.6, 6 runs (98 to 102 atoms): 1,116 to 1,176 s each on 4 vCPUs (AMD EPYC).", "r²SCAN+rVV10 relaxation in VASP, 6 runs (98 to 102 atoms): 491 to 2,102 s each on 16 vCPUs (AMD EPYC, Intel Xeon).", "r²SCAN response to a field in VASP, 2 runs (98 to 102 atoms): 1,915 to 2,545 s each on 16 vCPUs (AMD EPYC).", "r²SCAN+rVV10 force constants in VASP, 2 runs (98 to 102 atoms): 642 to 968 s each on 16 vCPUs (AMD EPYC).", "r²SCAN+rVV10 elastic constants in VASP, 6 runs (98 to 102 atoms): 808 to 1,222 s each on 16 vCPUs (AMD EPYC).", "HSE06 levels in VASP, 4 runs (98 to 102 atoms): 150 to 200 s each on 16 vCPUs (AMD EPYC, Intel Xeon).", "r²SCAN optical spectrum in VASP, 4 runs (98 to 102 atoms): 401 to 759 s each on 16 vCPUs (AMD EPYC, Intel Xeon).", "r²SCAN response to a field in VASP, with no result, 2 runs: 6,094 to 6,152 s each on 16 vCPUs (AMD EPYC)."]}